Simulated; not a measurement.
{"formula": "TmOI", "space_group": "P4/nmm", "property": "point defect", "of": {"defect": "I on O's site"}, "method": {"name": "r²SCAN+rVV10 supercell at one k-point, searched from several starting structures in PBEsol, corrected for its size, and set against HSE06's band edges", "program": "VASP 6.6.1, with our DFT code for the band edges and the permittivity, and pydefect 0.10.1 for the correction"}, "notes": ["Charges from +1 to −1 were calculated, in a supercell of 48 atoms whose images lie 10.9 Å apart. There, at one mean-value k-point, away from Γ, VASP relaxed eight defect structures with PBEsol, and then, with r²SCAN+rVV10, the best at each charge that the defect held. A relaxation stops, often at its first step in the second functional, once it is predicted to gain under 4 meV more in the first or 8 meV in the second, and that gain is counted. One that runs out of steps may have up to 50 meV left. The size correction (after Kumagai and Oba) uses a static permittivity of 5.8 to 15.6 by axis.", "Only the nearest neighbours are listed, so longer bonds may be left out.", "The remaining notes are on the crystal's structure and ground state.", "Tm is calculated as trivalent, with its 4f electrons held in the core, so their moment and levels are left out. Its PAW file is pslibrary's, regenerated with an added f projector that was set by agreement with VASP.", "Tm's empty 4f level may really lie below the conduction band, and narrow the gap.", "The gap in r²SCAN+rVV10 is usually too narrow, unless a real 4f level lies inside it.", "With spin–orbit coupling a gap in r²SCAN+rVV10 is usually too narrow, so it needn't be nearer the real one than the gap without.", "The ground state's values with spin–orbit coupling are our DFT code's without it, plus the changes that VASP finds in r²SCAN, since our DFT code can't add it with our PAW files that hold 4f electrons in the core."], "caution": "Some of these results are doubtful; see the notes after them.", "structure": {"origin_choice": 2, "cell": {"a": 3.85, "c": 9.156}, "sites": [["Tm", "2c", 0.25, 0.25, 0.1155], ["O", "2a", 0.75, 0.25, 0], ["I", "2c", 0.25, 0.25, 0.6786]], "relaxed_in": "r²SCAN+rVV10", "starting_structure": "a measured one from the Crystallography Open Database"}, "values": {"stable_charges": null, "transition_levels": null, "formation_energy_with_fermi_level_at_valence_band_top_eV": null, "formation_energy_with_fermi_level_in_mid_gap_eV": null}, "ground_state": {"method": "r²SCAN+rVV10", "program": "our DFT code", "energy_above_hull_meV_per_atom": 0, "magnetic_order_without_4f_moments": "none"}, "notes_on_the_results": {"notes": ["The band edges are HSE06's, by our DFT code, 4.3 eV apart. Aligned by the mean electrostatic potential, HSE06's valence-band top lies 0.34 eV below r²SCAN+rVV10's, and its conduction-band bottom 0.23 eV above r²SCAN+rVV10's, whose gap is 3.70 eV with the supercell's settings. These values leave out spin–orbit coupling, which narrows the ground state's gap by 0.22 eV. The 4f electrons of Tm are held in the core, so any band edge, level or trapping that they would bring is left out. Unless it is said below, a deep level stays put while those edges move, so its depth changes by that edge's shift.", "The defect's levels aren't settled, since at a charge of −1 the whole cell rearranged. Started from the same rearrangement, the perfect supercell gains nothing that matters in PBEsol, so the rearrangement is the defect's own, and reaches too far for this cell.", "The study goes on without counting those runs of the defect, so none of the numbers below is settled. That leaves no calculated state at a charge of −1, though one there may be stable. It may lie far lower, so any formation energy below may be far too high, and any charge beyond those that were calculated is a guess. As the Fermi level rises through the gap, the defect's charge goes from +1 to 0. (+1/0) lies 3.54 eV above the valence-band top and 0.73 eV below the conduction-band bottom: its electron traps itself on a single Tm (one with 5 I and 3 O neighbours). That comes from the closed shell's own orbital, counted from the band edge, which avoids the self-interaction that spreads such a carrier. This level moves with that edge, so HSE06's shift is no part of its depth.", "At a charge of +1, it has 4 Tm at 2.71 Å and 4 O at 2.80 to 2.82 Å, where O had 4 Tm at 2.20 Å and 4 O at 2.72 Å. At a charge of 0 the defect has the trapped electron. 54% of its orbital is on one Tm, with 20% on another Tm nearby. The first Tm's 3 bonds to O, of 2.07 to 2.45 Å, lengthen by between 0.13 and 1.00 Å, and its 5 bonds to I, of 2.71 to 3.49 Å, change by between −0.18 and +0.12 Å. The Tm moves 0.73 Å relative to those neighbours.", "Formation energy, not settled: 5.14 eV with the Fermi level in mid-gap (3.00 eV at the valence-band top and 6.54 eV at the conduction-band bottom), under the conditions of growth that favour the defect most, with chemical potentials, counted from the elements at 0 K, of −2.13 eV for I and −7.16 eV for O, in equilibrium with elemental Tm and solid TmI₃ (structure by analogy). Under the conditions that favour it least, it costs 2.18 eV more. The competing phases have Tm only as trivalent, so a real phase with another valence could raise the defect's least cost.", "At a charge of 0 the defect can capture a hole from the valence-band top, which frees 3.54 eV. Its luminescence isn't settled, since its levels aren't, so these numbers are only for information. The atoms then move, by 14.8 amu^½ Å in mass-weighted distance, and give 0.68 eV to phonons, so the emission peaks at 2.85 eV. Of that relaxation, 0.18 eV is the correction for the cell's size, mostly for the ions' polarisation beyond it. The motion and its forces are only those within the cell. By the forces that set off that motion, the phonons' mean energy is 27 meV, and so the Huang–Rhys factor is 25. That makes the band 0.32 eV wide at half its height in the cold, and 0.46 eV at 300 K. The two states' parabolas cross 3.0 eV up, which is the classical barrier to capture without light. Any error in HSE06's gap passes into these energies.", "At a charge of −1 at least one starting structure didn't settle, or rearranged the whole cell, and is left out. At a charge of −1 the extra electrons spread widely from each of the search's usual starting structures that settled in PBEsol, whose conduction band lies too low. So three distorted starting structures were relaxed again at a k-point where that band lies 0.36 eV higher. The lowest structure that kept those electrons localised is the best at that charge back at the usual k-point, but its distortion reaches too far for this cell. A DX centre isn't ruled out.", "These further numbers aren't settled. A state at a charge of −1 isn't counted, since the whole cell rearranged. If it is counted, then by r²SCAN+rVV10's own states, at +1 and −1, without the trapped one, (+1/−1) lies 1.72 eV below the conduction-band bottom.", "The remaining notes are on the crystal's structure and ground state.", "Learned potentials relaxed some other structures of this formula and put them higher, and DFT didn't calculate them, so one may still be lower.", "The ground state's band edges weren't searched for again with spin–orbit coupling, so its gap with that may be too wide."], "on_the_method": {"known_error": "This sort of defect wasn't checked systematically, but donors' levels deeper than 0.1 eV were 0.4 eV from measured ones on average, and anion vacancies' 0.6 eV; formation energies were 0.5 eV off for Schottky and Frenkel pairs, nearly all in halides, and a like calculation of neutral oxygen vacancies was 0.8 eV off."}}, "run_times": {"this_property": ["Our DFT code, r²SCAN single point, 2 runs (6 atoms): 8 s (294 k-points) and 10 s (72 k-points) on 4 vCPUs (Intel Xeon).", "Our DFT code, r²SCAN single point with band energies, 3 runs (6 atoms): from 6 s (72 k-points, bands at 13 k-points) to 8 s (72 k-points, bands at 65 k-points) on 4 vCPUs (Intel Xeon), summing to 20 s.", "Our DFT code, HSE06 single point with band energies (6 atoms, 36 k-points, bands at 1 k-point): 10 s on 16 vCPUs (AMD EPYC).", "Our DFT code, r²SCAN DFPT Γ-point phonons, permittivity and Born charges with their ground state (6 atoms, 72 k-points, 480-point k-mesh for the field's response in a reduced basis, 1,536-point k-mesh for the sum of the electric susceptibility): 11 min on 4 vCPUs (Intel Xeon).", "pydefect, finite-size charge corrections, 14 runs: 1 to 3 s each on 4 vCPUs (AMD EPYC), summing to 28 s.", "Its runs, timed or not, include those on the perfect crystal, and any on an element, but not those behind its hull of competing phases."]}}